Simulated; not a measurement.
{"property": "core-level binding energies and their shifts (XPS)", "surface": "hydroxylated monoclinic HfO₂(-111), with 2.3 terminal OH and 2.3 bridging OH per nm²", "species": "Ta(NMe2)5 (pentakis(dimethylamido)tantalum), adsorbed whole. Its Ta is bonded to 1 O of the surface. It accepts 1 hydrogen bond.", "structure_from": "r²SCAN+rVV10 in our DFT code relaxed it, after a search with a learned potential. It's the lowest structure found in which the adsorbate stays whole, but the search also met a lower product of a reaction. In that functional it lies at -1.55 eV from the clean slab and the free adsorbate.", "series": ["Core levels after adsorption of compounds of Ta on hydroxylated monoclinic HfO₂(-111), with 2.3 terminal OH and 2.3 bridging OH per nm², changing the ligands", "Core levels after adsorption of Ta(NMe2)5 on hydroxylated crystalline oxides, changing the oxide", "Core levels after adsorption of Ta(NMe2)5 on hydroxylated HfO₂, changing its form and face", "Core levels after adsorption of Ta(NMe2)5 on the metals, nitrides and oxides that meet in selective deposition, changing the surface", "Core levels after adsorption of Ta(NMe2)5 on monoclinic HfO₂(-111), changing how the surface is ended"], "slab": "The slab was cut from the bulk crystal, with 3 trilayers, of which the lowest is held. Water was split on it, at places that were sought with the learned potential PET-MAD and ranked in r²SCAN+rVV10. Its back has the same ending, which is held too. Here its cell has 42 H, 78 O, 36 Hf, Ta, 10 C and 5 N in all, on 1.31 nm², which makes 0.76 of the added species per nm². A terminal OH can lean over to bridge two Hf at almost no change of energy, so an adsorbate can move it. On the like face of ZrO₂ every OH is bridging.", "definition": "A binding energy is the energy that takes one electron out of that atom's core shell, with the other electrons relaxed and the nuclei held, as in the main line of an X-ray photoelectron spectrum (XPS). It counts from the clean face's vacuum level, with the substrate's own lines held where they are on the clean face, as spectra are aligned in practice. A measured spectrum counts from the sample's Fermi level, and so lies several eV lower, so it's the distances between the lines here, the substrate's included, that compare with one. A shift is this line less the other, so that a positive one is a higher binding energy. Its initial-state part is the change in the depth of the shell's Kohn–Sham level without a hole, and its final-state part is the rest, which is negative where the hole is better screened. Satellites, multiplets and vibrations are left out.", "method": "Plane-wave PAW DFT in VASP 6.6.1, in r²SCAN, HSE06 and PBEsol, all on that one structure, with a cutoff of 450 eV, real-space projectors, Gaussian smearing of 0.05 eV, the Γ point, and the Coulomb kernel cut off across the vacuum. The PAW files are H, O, Hf_sv_GW, Ta_pv, C and N_GW. Each energy is the difference of two self-consistent total energies, with and without the hole (ΔSCF). The hole is spherical and has no spin, and the rest of the core is frozen. The runs have no spin. The electron leaves the slab. Our own classical correction turns the thin slab, with a hole in every cell, into a thick solid with one hole. It treats the hole as a charge in a layered dielectric (after Komsa and Pasquarello, Phys. Rev. Lett. 110, 095505, 2013), whose permittivity is the slab's own answer to a field in r²SCAN. With a hole the bands' fillings are held, with few or no empty bands, so VASP's warnings of too few bands and of their order are expected. The energy is minimised until a step gains under 3 meV, or for at most 16 steps (twice, if those still gain over 30), in PBEsol from the ground state's orbitals, and then in each other functional from the last one's. That aims at the state which grows out of the ground state, though where the hole pulls an empty level down, electrons can drift into it. Charges are Bader's, from critic2, and count the hole's own. They're only a rough guide to a shift, since a hole makes its atom's basin swell, and the border between two atoms of one element moves easily. So a species' gain of Bader electrons overstates what the hole draws from the slab, most of all where its atom is bonded to the surface. A bond here is a distance within about 0.4 Å of the sum of two covalent radii.", "scale": "The calculation gives only differences, so each functional is made to match one measured line of each element, which no shift depends on: Ta 4f7/2 at 21.6 eV from the Fermi level in tantalum (as given by the X-Ray Data Booklet), with HSE06 made to match r²SCAN on TaCl5 gas instead; N 1s at 405.52 eV in NH3 gas (as given by Jana and Herbert, 2023); C 1s at 290.84 eV in CH4 gas (as given by Wang and Chong, 2025); O 1s at 539.9 eV in H2O gas (as given by Ozaki et al., 2016); Hf 4f7/2 at 14.2 eV from the Fermi level in hafnium (as given by the X-Ray Data Booklet), with HSE06 made to match r²SCAN on HfCl4 gas instead. ", "known_errors": "Our lab check was on OH, water and small molecules on oxides, half of them on TiO₂. r²SCAN missed 14 measured shifts between two lines of one element in one sample by 0.30 eV on average, or 11% of their mean size (HSE06 by 0.31 eV and PBEsol by 0.29 eV), and by 1.1 at most, and had the right sign in 14 of the 14 of 0.2 eV or more. It missed 4 distances between lines of unlike elements by 0.34 eV on average, or 0.16% (HSE06 by 0.26 eV and PBEsol by 0.53 eV), and by 0.5 at most. That met our own marks. It had no case like this one, with such a species on this sort of substrate, so these values' errors may be larger. A transition metal's own line in a compound is less sure: r²SCAN missed 6 measured shifts of Ti, Cr, Fe and Co between gases by 0.45 eV on average, or 18% (HSE06 by 0.30 eV). The scale of Ta and Hf is set in a metallic crystal, and carries over to other materials less well. On such scales r²SCAN's binding energies of gases were off from measurements by -0.1 to +0.1 eV for Sn, -1.2 to -0.3 eV for Ti, -1.1 to -0.3 eV for Cr, +0.3 to +0.4 eV for Fe and +0.2 to +0.9 eV for Co (at most 0.3%), and no other element was tested. A distance between such a line and another element's has that error too, and shifts between like compounds should be surer. On the molecules by which we chose the PAW files, r²SCAN's shifts differed on average from those of all-electron PySCF, whose whole core relaxes, by 0.19 eV for Ta (6%; 3 molecules; 0.07 eV in the final-state part alone), 0.04 eV for N (1%; 8 molecules; 0.02 eV in the final-state part alone), 0.05 eV for C (1%; 10 molecules; 0.03 eV in the final-state part alone), 0.03 eV for O (2%; 8 molecules; 0.05 eV in the final-state part alone) and 0.04 eV for Hf (2%; 3 molecules; 0.25 eV in the final-state part alone). In tests on a few insulators and semiconductors, a line moved by 0.03 eV on average and 0.16 at most with the holes twice as far apart, at the same coverage (21 holes, in PBEsol); by 0.03 eV on average and 0.10 at most with a thicker slab (9 holes, in PBEsol); by 0.01 eV on average and 0.08 at most with a finer k-mesh (15 holes, in PBEsol); by 0.03 eV on average and 0.13 at most with a cutoff of 600 eV and exact projectors (9 holes, in r²SCAN). Between our thin slabs of one compound, the distance of the substrate's own lines from each other varies by up to about 0.4 eV (0.7 in SrTiO₃). No shift of a surface species from a free molecule was checked against measurements, and such a one also has the error of the face's vacuum level. The lines are for this coverage, and include the field of the species in the other cells. In three PBEsol tests outside metals, a quarter of the coverage moved a line by 0.14 to 0.37 eV, or 14 to 27% of the species' change to the vacuum level. A line also depends on its structure: bonds 0.02 Å shorter moved one molecule's Hf 4f by 0.22 eV.", "substrate": {"about": "Its own lines are of a hole on one atom near the clean slab's middle, which is only 5 Å under its outermost atoms, moved by their initial-state shifts to the mean of that element's atoms there.", "binding_energy_eV": {"Hf 4f7/2": {"r²SCAN": 21.33, "HSE06": 21.31, "PBEsol": 20.97}, "O 1s": {"r²SCAN": 535.2, "HSE06": 535.2, "PBEsol": 535.35}}, "standard_deviation_of_those_atoms'_levels_in_r²SCAN_eV": {"Hf": 0.05, "O": 0.21}, "electronic_permittivity_in_the_slab's_middle_in_r²SCAN": 4.5, "change_of_the_vacuum_level_from_the_clean_face's_in_r²SCAN_eV": -0.37}, "lines": [{"line": "Ta 4f7/2", "atom": "Ta1", "which_is": "Ta in Ta(NMe2)5, bonded to 5 N, and to O of the surface", "atoms_like_it_with_itself": 1, "bond_lengths_ang": {"N": [2.0, 2.06, 2.06, 2.07, 2.15], "surface O": [2.29]}, "height_over_the_clean_face's_outermost_heavy_atom_ang": 2.4, "binding_energy_eV": {"r²SCAN": 29.17, "HSE06": 29.14, "PBEsol": 28.63}, "shifts": [{"from": "free Ta(NMe2)5's Ta bonded to 5 N", "eV": {"r²SCAN": -0.2, "HSE06": -0.2, "PBEsol": -0.27}, "initial-state_part_in_r²SCAN_eV": 0.75, "final-state_part_in_r²SCAN_eV": -0.95}], "in_r²SCAN": {"bader_charge_without_and_with_the_hole_e": [2.66, 2.36], "species'_gain_of_bader_electrons_with_the_hole": 0.15, "correction_for_the_hole's_images_already_included_eV": 2.99}}, {"line": "N 1s", "atom": "N2", "which_is": "N in Ta(NMe2)5, bonded to 2 C and Ta", "atoms_like_it_with_itself": 5, "bond_lengths_ang": {"C": [1.44, 1.45], "Ta": [2.06]}, "height_over_the_clean_face's_outermost_heavy_atom_ang": 2.4, "binding_energy_eV": {"r²SCAN": 402.15, "HSE06": 402.17, "PBEsol": 402.31}, "shifts": [{"from": "free Ta(NMe2)5's N bonded to 2 C and Ta (the mean of 5 such atoms, at 402.88 eV in r²SCAN, which lie from 402.74 to 403.32)", "eV": {"r²SCAN": -0.73, "HSE06": -0.77, "PBEsol": -0.74}, "initial-state_part_in_r²SCAN_eV": 0.25, "final-state_part_in_r²SCAN_eV": -0.98}], "in_r²SCAN": {"bader_charge_without_and_with_the_hole_e": [-1.23, -1.18], "species'_gain_of_bader_electrons_with_the_hole": 0.12, "range_of_the_like_atoms'_initial-state_shifts_from_this_one_eV": [-0.04, 0.38], "correction_for_the_hole's_images_already_included_eV": 2.96}}, {"line": "C 1s", "atom": "C3", "which_is": "C in Ta(NMe2)5, bonded to 3 H and N", "atoms_like_it_with_itself": 10, "bond_lengths_ang": {"H": [1.09, 1.1, 1.1], "N": [1.45]}, "height_over_the_clean_face's_outermost_heavy_atom_ang": 5.3, "binding_energy_eV": {"r²SCAN": 290.27, "HSE06": 290.26, "PBEsol": 290.23}, "shifts": [{"from": "free Ta(NMe2)5's C bonded to 3 H and N", "eV": {"r²SCAN": -0.4, "HSE06": -0.42, "PBEsol": -0.42}, "initial-state_part_in_r²SCAN_eV": 0.38, "final-state_part_in_r²SCAN_eV": -0.78}], "in_r²SCAN": {"bader_charge_without_and_with_the_hole_e": [0.43, -0.76], "species'_gain_of_bader_electrons_with_the_hole": 0.12, "range_of_the_like_atoms'_initial-state_shifts_from_this_one_eV": [-0.22, 0.22], "correction_for_the_hole's_images_already_included_eV": 3.27}}, {"line": "O 1s", "atom": "O4", "which_is": "surface O bonded to H and Hf, and to Ta of the species", "atoms_like_it_with_itself": 1, "bond_lengths_ang": {"H": [0.97], "Hf": [2.09], "species Ta": [2.29]}, "height_over_the_clean_face's_outermost_heavy_atom_ang": 0.1, "binding_energy_eV": {"r²SCAN": 535.94, "HSE06": 535.91, "PBEsol": 535.92}, "shifts": [{"from": "the substrate's own line", "eV": {"r²SCAN": 0.74, "HSE06": 0.71, "PBEsol": 0.57}, "initial-state_part_in_r²SCAN_eV": 0.09, "final-state_part_in_r²SCAN_eV": 0.65}], "in_r²SCAN": {"bader_charge_without_and_with_the_hole_e": [-1.32, -0.88], "correction_for_the_hole's_images_already_included_eV": 2.77}}], "agreement_of_the_functionals": {"shifts_whose_sign_they_agree_on": 4, "shifts_whose_sign_they_disagree_on": 0, "their_mean_span": "0.08 eV, or 15% of the shifts' mean size"}, "clean_face's_top_atoms'_binding_energies_in_r²SCAN_eV": ["O bonded to H and Hf, 0.0 Å deep: 535.96", "O bonded to H and 2 Hf, 0.6 Å deep: 536.22", "O bonded to 3 Hf, 1.3 Å deep: 534.75", "O bonded to 3 Hf, 1.2 Å deep: 535.15", "O bonded to 4 Hf, 2.8 Å deep: 535.51", "O bonded to 3 Hf, 2.0 Å deep: 534.75", "O bonded to 3 Hf, 1.7 Å deep: 535.11", "O bonded to 3 Hf, 3.2 Å deep: 535.19"], "structure": {"about": "In Å, with z along the outward normal. The atoms with lines are numbered, and the rest of the species and the slab's nearest atoms follow.", "cell_ang": [[11.87, 0.0, 0.0], [-4.945, 11.033, 0.0], [0.0, 0.0, 27.0]], "atoms": ["Ta1 0.00 0.00 0.00", "N2 1.19 1.68 0.02", "C3 0.48 0.76 2.95", "O4 0.38 0.18 -2.26", "C 2.71 -1.14 0.92", "N 1.71 -1.16 -0.13", "C 2.07 -2.11 -1.14", "H 3.72 -0.99 0.51", "H 2.52 -0.33 1.63", "H 2.72 -2.09 1.48", "H 1.27 -2.22 -1.87", "H 2.27 -3.11 -0.72", "H 3.01 -1.82 -1.66", "C 0.70 3.01 0.33", "C 2.51 1.79 -0.57", "H 1.39 3.53 1.01", "H -0.28 2.95 0.82", "H 0.59 3.63 -0.57", "H 2.94 0.82 -0.79", "H 3.21 2.34 0.08", "H 2.46 2.38 -1.51", "C -2.58 -1.72 -0.77", "N -1.16 -1.75 -0.43", "C -0.83 -3.08 0.06", "H -2.83 -0.81 -1.32", "H -3.23 -1.73 0.12", "H -2.87 -2.61 -1.36", "H -1.50 -3.40 0.87", "H 0.19 -3.10 0.44", "H -0.92 -3.85 -0.73", "N -0.19 -0.10 1.99", "C -1.02 -1.05 2.70", "H 1.15 1.46 2.46", "H 1.06 0.16 3.67", "H -0.25 1.33 3.54", "H -1.68 -0.54 3.41", "H -1.64 -1.62 2.01", "H -0.40 -1.76 3.28", "C -2.82 1.14 0.64", "N -1.69 1.14 -0.28", "C -1.96 2.05 -1.35", "H -2.68 0.42 1.44", "H -2.94 2.14 1.09", "H -3.76 0.91 0.12", "H -2.89 1.72 -1.89", "H -2.20 3.06 -0.99", "H -1.12 2.14 -2.03", "H 1.34 0.10 -2.14", "H -0.84 -2.20 -2.18", "Hf 0.43 0.37 -4.34", "O -0.66 2.21 -4.25", "O 1.71 -3.65 -3.60", "Hf -2.68 1.63 -4.28", "H 7.23 3.40 -1.85", "O -1.09 -2.60 -3.06", "O 2.36 3.77 -3.56", "O -3.92 0.06 -3.56", "O 2.51 -0.02 -3.74", "Hf 2.94 -2.06 -4.29", "O -3.10 3.68 -3.74", "O -3.75 -3.70 -3.70", "O -1.54 -0.17 -4.22", "Hf 3.45 1.89 -4.06", "Hf -2.81 -1.80 -4.03", "H -5.31 -3.98 -1.85", "H 0.04 5.53 -2.63", "O -0.48 4.79 -3.03", "O 6.44 3.44 -2.38", "O 5.13 1.12 -3.01", "O 4.95 -1.49 -4.12", "O 0.87 -1.60 -5.02"]}, "run_times": ["the ground state of a slab in VASP, in PBEsol and then r²SCAN and then HSE06, with its answer to a field (172 atoms): 4,959 s on 16 vCPUs (AMD EPYC).", "a core hole of a slab in VASP, in PBEsol and then r²SCAN and then HSE06, 4 runs (172 atoms): 2,372 to 3,103 s each on 16 vCPUs (AMD EPYC, Intel Xeon)."]}